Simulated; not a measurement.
{"formula": "ZnBe3Se4", "space_group": "P-43m", "property": "point defect", "of": {"defect": "Se vacancy"}, "method": {"name": "r²SCAN supercell at one k-point, searched from several starting structures in PBEsol, corrected for its size, and set against HSE06's band edges", "program": "VASP 6.6.1, with our DFT code for the band edges and the permittivity, and pydefect 0.10.1 for the correction", "known_error": "Seven anion vacancies' levels were 0.6 eV from measured ones on average; formation energies were 0.5 eV off for Schottky and Frenkel pairs, nearly all in halides, and a like calculation of neutral oxygen vacancies was 0.8 eV off."}, "notes": ["The remaining notes are on the crystal's structure and ground state.", "The gap in r²SCAN is typically 20 to 30% too narrow, by our tests."], "caution": "Some of these results are doubtful; see the notes after them.", "values": {"host_band_gap_eV": 3.56, "stable_charges": [2, 0, -1, -2], "further_charges_may_be_stable": true, "transition_levels": [{"charges": "+2/0", "above_valence_band_eV": 1.44, "below_conduction_band_eV": 2.12}, {"charges": "0/-1", "above_valence_band_eV": 2.81, "below_conduction_band_eV": 0.75}, {"charges": "-1/-2", "above_valence_band_eV": 3.19, "below_conduction_band_eV": 0.36}], "formation_energy_with_fermi_level_at_valence_band_top_eV": {"+2": -0.32, "+1": 1.27, "0": 2.55, "-1": 5.37, "-2": 8.56, "-3": 12.39}, "formation_energy_with_fermi_level_in_mid_gap_eV": 2.55, "growth_for_these_energies": {"favours_the_defect": "most", "chemical_potentials_from_elements_at_0_K_eV": {"Se": -1.7}, "in_equilibrium_with": ["the phases into which the crystal would decompose, in its place", "elemental Zn", "solid ZnSe from the Materials Project"]}, "opposite_growth": {"chemical_potentials_from_elements_at_0_K_eV": {"Se": 0.0}, "in_equilibrium_with": ["the phases into which the crystal would decompose, in its place", "elemental Se"], "adds_to_formation_energy_eV": 1.7}, "unpaired_electrons": {"+2": 0, "0": 0, "-1": 1, "-2": 0}, "capture_of_a_carrier": {"charge_before": 2, "captures": "electron", "zero_phonon_line_eV": 1.97, "relaxation_energy_eV": 0.74, "mean_phonon_energy_meV": 21, "huang_rhys_factor": 34.6, "classical_barrier_to_nonradiative_capture_eV": 0.51, "emission_peak_if_radiative_eV": 1.23, "emission_width_at_300_K_eV": 0.47}}, "structure": {"cell": {"a": 5.293}, "sites": [["Zn", "1a", 0, 0, 0], ["Be", "3c", 0, 0.5, 0.5], ["Se", "4e", 0.2618, 0.2618, 0.2618]], "relaxed_in": "r²SCAN", "starting_structure": "a calculated one, made by putting other elements into a structure from the Materials Project or the Crystallography Open Database and relaxing it with the learned potential PET-OMat"}, "ground_state": {"method": "r²SCAN", "program": "our DFT code", "energy_above_hull_meV_per_atom": 25, "magnetic_order": "none"}, "notes_on_the_results": {"notes": ["Charges from +2 to −4 were calculated, in a supercell of 64 atoms whose images lie 10.6 Å apart. There, at one mean-value k-point, away from Γ, VASP relaxed 22 defect structures with PBEsol, and then, with r²SCAN, the best at each charge that the defect held. A relaxation stops, often at its first step in the second functional, once it is predicted to gain under 4 meV more in the first or 8 meV in the second, and that gain is counted. One that runs out of steps may have up to 50 meV left. The size correction (after Kumagai and Oba) uses a static permittivity of 8.1.", "Aligned by the mean electrostatic potential, HSE06's valence-band top lies 0.34 eV below r²SCAN's, and its conduction-band bottom 0.06 eV above r²SCAN's, whose gap is 3.17 eV with the supercell's settings. Unless it is said below, a deep level stays put while those edges move, so its depth changes by that edge's shift.", "The level (+2/0) takes more than one electron at once (negative U), and there the charge +1 lies 0.16 eV higher.", "At a charge of +2, its 3 nearest Be (at first 2.26 Å away) move about 0.55 Å outwards, and its nearest Zn (at first 2.40 Å away) moves about 0.45 Å outwards. At a charge of 0, one Zn atom nearby moves 1.1 Å towards the site, and then has 1 Be at 2.61 Å and 3 Se at 2.66 to 2.85 Å. At a charge of −1, with one unpaired electron and 74% of the atoms' spin on two Be and one Zn, one Zn atom nearby moves 1.7 Å towards the site, and then has 3 Be at 2.43 to 2.91 Å. At a charge of −2, one Zn atom nearby moves 2.2 Å, into the empty site, and then has 3 Be at 2.18 to 2.38 Å.", "These energies put the crystal 25 meV per atom above its competing phases of other formulas, which is within the functional's error, so it is taken as level with them, which narrows the chemical potentials' range or fixes them.", "At a charge of +2 the defect can capture an electron from the conduction-band bottom, which frees 1.97 eV. The atoms then move, by 6.5 amu^½ Å in mass-weighted distance, and give 0.74 eV to phonons, so the emission peaks at 1.23 eV. Of that relaxation, 0.09 eV is the correction for the cell's size, mostly for the ions' polarisation beyond it. The motion and its forces are only those within the cell. By the forces that set off that motion, the phonons' mean energy is 21 meV, and so the Huang–Rhys factor is 35. That makes the band 0.30 eV wide at half its height in the cold, and 0.47 eV at 300 K. The two states' parabolas cross 0.51 eV up, which is the classical barrier to capture without light. Any error in HSE06's gap passes into these energies. This capture is at the level (+2/+1), 1.59 eV above the valence-band top and 1.97 eV below the conduction-band bottom. That isn't among the levels above, since the state at a charge of +1 misses being stable by 0.16 eV where it comes nearest. In that state, with one unpaired electron and 41% of the atoms' spin on one Zn, its 3 nearest Be (at first 2.26 Å away) move about 0.35 Å outwards, and its nearest Zn (at first 2.40 Å away) moves about 0.35 Å inwards. Stiff modes rule the phonons' mean energy, so the Huang–Rhys factor is a lower bound. In our tests in GaN, this method's emission peaks were 0.15 to 0.9 eV too low.", "With the Fermi level at the conduction-band bottom, Zn on Se's site and a distant vacancy of Zn together cost 0.6 eV less, so there this vacancy may turn into such a pair.", "With the Fermi level at the valence-band top, the formation energy is 16.71 eV at a charge of −4. By these runs that charge is never stable, and in a larger cell the defect may not keep it.", "With the Fermi level less than 0.16 eV above the valence-band top its energy is below zero, so it would form until it had pushed the Fermi level back.", "The size correction reaches 2.3 eV, so the energy at a charge of −3 is less sure. At a charge of −2 it has in effect become Zn on Se's site beside a vacancy of Zn. No barrier to that change was calculated, so a plain vacancy may persist, with other levels. Only the nearest neighbours are listed, so longer bonds may be left out. HSE06 often makes so wide a gap too narrow, by a few tenths of an eV or, in the widest, by over 2 eV, so levels may lie further from one edge or both than is given, and one just inside the true gap may be missed. The edges' error also passes into the formation energies of charged states, and of those with a shallow or localised carrier."]}, "run_times": {"this_property": ["Our DFT code, r²SCAN single point (8 atoms, 54 k-points): 6 s on 4 vCPUs (AMD EPYC).", "Our DFT code, HSE06 single point (8 atoms, 32 k-points): 10 s on 16 vCPUs (AMD EPYC).", "Our DFT code, r²SCAN single point with band energies (8 atoms, 128 k-points, bands at 4 k-points): 9 s on 4 vCPUs (AMD EPYC).", "Our DFT code, r²SCAN DFPT Γ-point phonons, permittivity and Born charges with their ground state (8 atoms, 54 k-points, further k-points of its own for the field's response): 44 s on 4 vCPUs (AMD EPYC).", "pydefect, finite-size charge corrections, 26 runs: 2 to 3 s each on 4 vCPUs (AMD EPYC), summing to 63 s.", "Its runs, timed or not, include those on the perfect crystal, and any on an element, but not those behind its hull of competing phases."]}}